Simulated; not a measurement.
{"series": "Fluorite oxides with 2 Al on cation sites and 1 anion vacancy, in a cell of 32 formula units, as a (111) film at -2% strain", "what_changes": "the host", "about": "These values are gathered from the members' own records, and the series may have further members that aren't given here. A pair of members is compared in the methods that have both. The methods disagree on it if two put it in opposite orders, each by more than any stated margin, and it's otherwise too close to tell if one is within that margin. Signs are counted likewise. A percentage is null where the mean size is within the margin. Agreement between methods doesn't show that they're right.", "quantities": [{"quantity": "the monoclinic (P2₁/c) phase's energy over that of the polar phase in the film's named orientation, in meV per formula unit"}, {"quantity": "the tetragonal (P4₂/nmc) phase's energy over that of the polar phase in the film's named orientation, in meV per formula unit"}, {"quantity": "the best-oriented polar phase's energy over that of the polar phase in the film's named orientation, in meV per formula unit"}, {"quantity": "the polar phase's gap, in eV", "methods_and_checks": ["DFT, from structures that the learned potential PET-MAD proposed. Each semilocal functional has its own relaxations, and any other method is a single point on those of r²SCAN+rVV10. A film is a bulk cell, strained from its own composition's stress-free polar phase. The gap counts a defect's level. The nearest checks against measurements follow. The HSE06 gap, against a film of Hf0.5Zr0.5O2: 6% too high on 1 value (mark 10%). This met our marks."], "members": [{"member": "Hf0.5Zr0.5O2", "note": "The polar phase isn't kept in PBEsol and LDA. Its own record lists a doubt. The cell that is listed as the polar phase is strongly distorted, and lies 40% of the way to the tetragonal phase.", "r²SCAN+rVV10": 4.12, "r²SCAN": 4.13, "HSE06": 5.26}, {"member": "HfO2", "note": "Its own record lists a doubt. The cell that is listed as the polar phase is strongly distorted, and lies 33% of the way to the tetragonal phase.", "r²SCAN+rVV10": 4.46, "r²SCAN": 4.49, "PBEsol": 3.98, "LDA": 4.0, "HSE06": 5.62}, {"member": "ZrO2", "note": "No value, as the polar phase relaxed to a structure nearer to the tetragonal phase."}], "agreement": {"margin": 0.03, "all methods": {"on_each_member's_sign": {"agree": 2, "disagree": 0}, "on_each_pair's_order": {"agree": 1, "disagree": 0}}, "r²SCAN against r²SCAN+rVV10": {"on_each_member's_sign": {"agree": 2, "disagree": 0}, "on_each_pair's_order": {"agree": 1, "disagree": 0}, "mean_difference": 0.02, "mean_absolute_difference_as_percent_of_the_mean_size": 0.5, "mean_absolute_difference_in_changes_between_members_as_percent_of_their_mean_size": 5.9}, "HSE06 against r²SCAN+rVV10": {"on_each_member's_sign": {"agree": 2, "disagree": 0}, "on_each_pair's_order": {"agree": 1, "disagree": 0}, "mean_difference": 1.15, "mean_absolute_difference_as_percent_of_the_mean_size": 26.8, "mean_absolute_difference_in_changes_between_members_as_percent_of_their_mean_size": 5.9}}}, {"quantity": "the barrier to uniform reversal across the cation planes, in meV per formula unit"}, {"quantity": "the polarisation that reverses across the cation planes, in μC/cm²", "methods_and_checks": ["DFT, from structures that the learned potential PET-MAD proposed. Each semilocal functional has its own relaxations, and any other method is a single point on those of r²SCAN+rVV10. A film is a bulk cell, strained from its own composition's stress-free polar phase. The nearest checks against measurements follow, for r²SCAN+rVV10. The polarisation by the tetragonal route, against spontaneous ones inferred from Y-doped HfO2 films: 12% off on 3 values (mark 20%). This met our marks. That polarisation, against √3 times the remanent one of (111) HfO2 films with Ce, Y or Zr: 2.1 times as large on 5 values (mark 20%); the changes are 46% off; 2 of 2 go the right way. This missed our marks. A remanent value counts only the part of a film that is polar and switches."], "members": [{"member": "Hf0.5Zr0.5O2", "note": "The polar phase isn't kept in PBEsol and LDA. Its own record lists a doubt. The cell that is listed as the polar phase is strongly distorted, and lies 40% of the way to the tetragonal phase.", "r²SCAN+rVV10": 77.8, "r²SCAN": 78.4}, {"member": "HfO2", "note": "Its own record lists a doubt. The cell that is listed as the polar phase is strongly distorted, and lies 33% of the way to the tetragonal phase.", "r²SCAN+rVV10": 76.7, "r²SCAN": 77.6, "PBEsol": 76.6, "LDA": 77.6}, {"member": "ZrO2", "note": "No value, as the polar phase relaxed to a structure nearer to the tetragonal phase."}], "agreement": {"margin": 0.3, "all methods": {"on_each_member's_sign": {"agree": 2, "disagree": 0}, "on_each_pair's_order": {"agree": 1, "disagree": 0}}, "r²SCAN against r²SCAN+rVV10": {"on_each_member's_sign": {"agree": 2, "disagree": 0}, "on_each_pair's_order": {"agree": 1, "disagree": 0}, "mean_difference": 0.75, "mean_absolute_difference_as_percent_of_the_mean_size": 1.0, "mean_absolute_difference_in_changes_between_members_as_percent_of_their_mean_size": 27.3}}}]}